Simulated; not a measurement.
{"material": "amorphous Zr₀.₉Si₀.₁O₂ on monolayer MoS₂", "family": "amorphous insulators on monolayer channels", "design": {"channel": "MoS2", "host": "Zr", "guest": "Si", "share": 0.1, "nitrogen": 0}, "what": "one cell of amorphous Zr₀.₉Si₀.₁O₂", "formula": "Zr30O66Si3", "method": "Quenched from the melt with the learned potential PET-MAD, which also gave the vibrations, and relaxed with its cell in r²SCAN (our DFT code). The gap with vibrations is from one snapshot, so its difference from the gap at rest is noisy. A gap is at Γ. It passes over one filled level for every 20 anions, and up to as many empty ones that are spread over fewer than ten atoms. The optical permittivity is from r²SCAN in VASP.", "check_against_measurements": {"summary": "This method failed its check, against 20 barriers for holes by photoemission on MoS₂ and WS₂ of one or more layers. A change of insulator was 1.31 eV off (root mean square), where 0.5 was allowed and predicting no change gives 1.28. The values were 1.0 eV off, and the worst, one each of TiO₂ and ZnO, 2.5 eV. Three changes of channel on silica were 0.95 eV off, against 0.57. Six conduction edges by internal photoemission were from 0.4 eV too low to 1.4 eV too high. These figures are from before hydrogen was tethered to the anions in the melt. The channel's gap, which the barrier for electrons subtracts, is unchecked, as are the density, the permittivity and the bonds.", "properties": {}}, "caveats": ["By our own rule, a cell is partly crystallised if its cations' strongest Bragg peak is over half a perfect crystal's. Glassy ones have 0.15 to 0.4 of it, and some lie between.", "The hybrid's gaps of these glasses can miss those of real films by about 2 eV either way. Silica's is 9.9 eV against a measured 8.9 (Afanas'ev and Stesmans, 2000)."], "quench_ps": 13.8, "partly_crystallised": false, "density_g_cm3": 4.751, "optical_permittivity_zz": 4.112, "gap_ev": {"r2scan": 4.343, "hse06": 5.421, "dielectric_dependent_pbe0": 6.127, "dielectric_dependent_pbe0_with_vibrations": 5.877}, "cations": {"Si": {"anions_around": 4.0, "median_bond_angstrom": 1.63}, "Zr": {"anions_around": 6.267, "median_bond_angstrom": 2.123}}, "largest_force_left_ev_angstrom": 0.056, "structure_from_learned_potential": {"lattice_angstrom": [[11.072, 0.0, 0.0], [0.0, 11.072, 0.0], [0.0, 0.0, 11.072]], "sites_fractional": [["Si", 0.9052, 0.7014, 0.6925], ["O", 0.9822, 0.3332, 0.2742], ["O", 0.5682, 0.602, 0.0158], ["O", 0.4146, 0.3033, 0.7607], ["Zr", 0.7483, 0.01, 0.9432], ["Zr", 0.4812, 0.9491, 0.4619], ["Zr", 0.2687, 0.1943, 0.7875], ["Zr", 0.382, 0.2577, 0.4163], ["O", 0.8476, 0.3096, 0.5227], ["O", 0.2313, 0.1078, 0.1252], ["O", 0.1854, 0.3692, 0.725], ["Zr", 0.9938, 0.5617, 0.0668], ["O", 0.3305, 0.5915, 0.0994], ["O", 0.3168, 0.8275, 0.6737], ["O", 0.5569, 0.755, 0.8119], ["Zr", 0.6752, 0.2761, 0.4374], ["Zr", 0.4583, 0.9157, 0.7588], ["O", 0.5573, 0.8442, 0.5933], ["Zr", 0.5037, 0.4731, 0.1456], ["O", 0.4817, 0.6216, 0.2739], ["O", 0.3958, 0.3482, 0.0747], ["O", 0.1208, 0.4377, 0.1236], ["O", 0.9814, 0.1109, 0.5748], ["O", 0.0536, 0.6981, 0.9612], ["O", 0.982, 0.8725, 0.2105], ["Zr", 0.1993, 0.963, 0.3706], ["O", 0.9298, 0.9484, 0.9804], ["O", 0.9493, 0.3286, 0.7512], ["Zr", 0.4111, 0.6832, 0.9597], ["Zr", 0.0549, 0.4379, 0.6195], ["Si", 0.1085, 0.0591, 0.6323], ["O", 0.7904, 0.1832, 0.3096], ["O", 0.8645, 0.116, 0.8338], ["O", 0.3712, 0.0672, 0.862], ["Zr", 0.3422, 0.9658, 0.0498], ["Zr", 0.837, 0.1918, 0.6687], ["O", 0.6151, 0.0384, 0.8132], ["Zr", 0.5568, 0.1913, 0.7048], ["O", 0.3379, 0.0722, 0.4037], ["O", 0.8713, 0.522, 0.1957], ["Zr", 0.9675, 0.211, 0.3989], ["O", 0.3373, 0.4024, 0.514], ["O", 0.3413, 0.5686, 0.8438], ["O", 0.2168, 0.1557, 0.6177], ["O", 0.1591, 0.9323, 0.9861], ["Zr", 0.3348, 0.4719, 0.6987], ["Zr", 0.4493, 0.5341, 0.4306], ["O", 0.599, 0.9248, 0.3325], ["O", 0.3426, 0.8263, 0.4204], ["O", 0.4513, 0.5959, 0.6081], ["O", 0.6883, 0.5674, 0.7691], ["O", 0.694, 0.854, 0.0112], ["Zr", 0.3161, 0.7123, 0.2351], ["O", 0.0663, 0.0761, 0.3198], ["O", 0.7322, 0.1181, 0.0793], ["Zr", 0.6197, 0.6757, 0.6319], ["Zr", 0.8172, 0.5698, 0.3988], ["O", 0.2682, 0.5773, 0.3659], ["O", 0.707, 0.3011, 0.7631], ["O", 0.25, 0.3171, 0.2938], ["O", 0.0373, 0.7708, 0.6856], ["O", 0.076, 0.6467, 0.2226], ["O", 0.1673, 0.2507, 0.9306], ["O", 0.4575, 0.0574, 0.6228], ["O", 0.8975, 0.3677, 0.9866], ["O", 0.1448, 0.9439, 0.5521], ["Zr", 0.06, 0.0055, 0.1222], ["O", 0.9896, 0.532, 0.4525], ["Zr", 0.1194, 0.4591, 0.324], ["Si", 0.0042, 0.7578, 0.2949], ["O", 0.5343, 0.2991, 0.55], ["Zr", 0.198, 0.7547, 0.5723], ["O", 0.6949, 0.1341, 0.5784], ["Zr", 0.6233, 0.0638, 0.2222], ["O", 0.8456, 0.7778, 0.805], ["O", 0.2276, 0.8884, 0.2073], ["O", 0.4894, 0.3866, 0.3253], ["Zr", 0.7006, 0.7, 0.924], ["O", 0.3643, 0.849, 0.9027], ["O", 0.6387, 0.58, 0.4727], ["Zr", 0.9876, 0.2214, 0.9208], ["O", 0.6537, 0.3799, 0.111], ["O", 0.0929, 0.3304, 0.4754], ["O", 0.1845, 0.576, 0.6194], ["O", 0.4846, 0.0545, 0.1187], ["O", 0.9831, 0.1688, 0.0887], ["O", 0.5467, 0.1606, 0.3585], ["O", 0.739, 0.4123, 0.3348], ["Zr", 0.0387, 0.8535, 0.8759], ["O", 0.4172, 0.8075, 0.1149], ["O", 0.8689, 0.7236, 0.3348], ["Zr", 0.2366, 0.2886, 0.1089], ["O", 0.8114, 0.6935, 0.5803], ["O", 0.9339, 0.5561, 0.7211], ["Zr", 0.8147, 0.3375, 0.1729], ["O", 0.8336, 0.5788, 0.958], ["O", 0.1012, 0.7874, 0.4026], ["Zr", 0.813, 0.4471, 0.8259], ["O", 0.0958, 0.0404, 0.777]]}, "structure_after_r2scan": {"lattice_angstrom": [[10.96, -0.272, -0.033], [-0.272, 11.007, -0.266], [-0.033, -0.266, 11.247]], "sites_fractional": [["Si", 0.9093, 0.6892, 0.6991], ["O", 0.9626, 0.319, 0.2864], ["O", 0.5608, 0.6158, 0.0115], ["O", 0.4048, 0.3218, 0.7428], ["Zr", 0.699, 0.0315, 0.9555], ["Zr", 0.4924, 0.9307, 0.4612], ["Zr", 0.2535, 0.2116, 0.7813], ["Zr", 0.3909, 0.2651, 0.3925], ["O", 0.8593, 0.3008, 0.5442], ["O", 0.2689, 0.1124, 0.1262], ["O", 0.173, 0.3723, 0.7222], ["Zr", 0.9933, 0.5606, 0.0674], ["O", 0.3148, 0.602, 0.0846], ["O", 0.3125, 0.8116, 0.6728], ["O", 0.5646, 0.7545, 0.8065], ["Zr", 0.6867, 0.2603, 0.4519], ["Zr", 0.4607, 0.9092, 0.7439], ["O", 0.5674, 0.8331, 0.5898], ["Zr", 0.4925, 0.4859, 0.1366], ["O", 0.4639, 0.6341, 0.2659], ["O", 0.3807, 0.3598, 0.062], ["O", 0.1128, 0.4396, 0.138], ["O", 0.9663, 0.0896, 0.5812], ["O", 0.0431, 0.7018, 0.9638], ["O", 0.9779, 0.8822, 0.2085], ["Zr", 0.2119, 0.9673, 0.3879], ["O", 0.9648, 0.9882, 0.9865], ["O", 0.9396, 0.3149, 0.7668], ["Zr", 0.4087, 0.6942, 0.9559], ["Zr", 0.0342, 0.4218, 0.6211], ["Si", 0.0958, 0.0466, 0.6365], ["O", 0.7938, 0.1444, 0.3458], ["O", 0.8374, 0.1057, 0.8478], ["O", 0.3854, 0.0972, 0.8085], ["Zr", 0.3645, 0.9674, 0.0631], ["Zr", 0.8284, 0.1733, 0.684], ["O", 0.6055, 0.039, 0.8047], ["Zr", 0.5312, 0.188, 0.7031], ["O", 0.3654, 0.0722, 0.3972], ["O", 0.8778, 0.523, 0.204], ["Zr", 0.9712, 0.1961, 0.4068], ["O", 0.3436, 0.4052, 0.5013], ["O", 0.3373, 0.5833, 0.8319], ["O", 0.1998, 0.153, 0.6175], ["O", 0.1833, 0.9199, 0.9918], ["Zr", 0.325, 0.4802, 0.6852], ["Zr", 0.4397, 0.5488, 0.4203], ["O", 0.6066, 0.9338, 0.3277], ["O", 0.3419, 0.8215, 0.422], ["O", 0.4491, 0.6002, 0.6028], ["O", 0.6895, 0.56, 0.7707], ["O", 0.7169, 0.8654, 0.0013], ["Zr", 0.2941, 0.7113, 0.2294], ["O", 0.0862, 0.0768, 0.3313], ["O", 0.7701, 0.1542, 0.0934], ["Zr", 0.6226, 0.6671, 0.6359], ["Zr", 0.8147, 0.573, 0.4016], ["O", 0.2521, 0.5848, 0.3662], ["O", 0.6922, 0.2923, 0.7683], ["O", 0.2389, 0.3154, 0.2899], ["O", 0.0424, 0.7615, 0.6897], ["O", 0.0779, 0.6665, 0.2085], ["O", 0.1524, 0.2465, 0.9281], ["O", 0.4593, 0.0356, 0.6076], ["O", 0.8974, 0.3608, 0.9998], ["O", 0.1456, 0.9343, 0.5587], ["Zr", 0.0872, 0.0054, 0.1325], ["O", 0.9805, 0.5251, 0.4579], ["Zr", 0.1073, 0.4476, 0.3296], ["Si", 0.0018, 0.7688, 0.288], ["O", 0.5252, 0.2755, 0.5345], ["Zr", 0.189, 0.7427, 0.5638], ["O", 0.6856, 0.1266, 0.5828], ["Zr", 0.6544, 0.0686, 0.2297], ["O", 0.8527, 0.7702, 0.8093], ["O", 0.2302, 0.8984, 0.2183], ["O", 0.4762, 0.4062, 0.3072], ["Zr", 0.7054, 0.7004, 0.9203], ["O", 0.3951, 0.8731, 0.9077], ["O", 0.6322, 0.5863, 0.4639], ["Zr", 0.9729, 0.1927, 0.9512], ["O", 0.6487, 0.4029, 0.1118], ["O", 0.0948, 0.3269, 0.4756], ["O", 0.1732, 0.5665, 0.6107], ["O", 0.5468, 0.0423, 0.0762], ["O", 0.0407, 0.1809, 0.1137], ["O", 0.5635, 0.1919, 0.3152], ["O", 0.7421, 0.3994, 0.3484], ["Zr", 0.0437, 0.8591, 0.8833], ["O", 0.4141, 0.8124, 0.1229], ["O", 0.8696, 0.7265, 0.3359], ["Zr", 0.2208, 0.2881, 0.1071], ["O", 0.8163, 0.6802, 0.5852], ["O", 0.9292, 0.5451, 0.7283], ["Zr", 0.8022, 0.348, 0.1732], ["O", 0.8251, 0.5727, 0.967], ["O", 0.1009, 0.7926, 0.3963], ["Zr", 0.8074, 0.4353, 0.8348], ["O", 0.0862, 0.0304, 0.7783]]}, "run_times": ["r²SCAN and HSE06 on the channel in our DFT code, 2 runs (3 to 12 atoms): 8 to 30 s each on 16 vCPUs (AMD EPYC, Intel Xeon).", "melt, quench and vibrations of the glass with PET-MAD, 6 runs (99 atoms): 1,009 to 1,249 s each on 4 vCPUs (Intel Xeon).", "r²SCAN relaxation of the glass in our DFT code, 6 runs (99 atoms): 98 to 351 s each on 16 vCPUs (AMD EPYC, Intel Xeon).", "levels of the glass in our DFT code, once with HSE06 and twice with dielectric-dependent PBE0, 6 runs (99 atoms): 183 to 368 s each on 16 vCPUs (AMD EPYC).", "melt and quench of the film with PET-MAD, 16 runs (123 atoms): 1,449 to 3,021 s each on 4 vCPUs (AMD EPYC).", "relaxation of the sheet on the film with PET-MAD and D3, 16 runs (159 atoms): 525 to 698 s each on 4 vCPUs (AMD EPYC).", "r²SCAN+rVV10 relaxation of the stack in our DFT code, 16 runs (159 atoms): 65 to 202 s each on 16 vCPUs (AMD EPYC, Intel Xeon)."]}